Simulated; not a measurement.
{"material": "amorphous SiO₂/largely crystalline HfO₂ with an oxide layer of 75% Ga and 25% Eu", "family": "dipole layers between amorphous silica and largely crystalline hafnia", "design": {"dopant": "Eu", "codopant": "Ga", "share": 75}, "added_cations_1e14_per_cm2": {"Eu": 1.81, "Ga": 5.44}, "method": "Learned potentials made this structure. NEP89 quenched the two films, and PET-MAD relaxed them, and then, with every mass set to 25 u, melted the middle of the stack at 5000 K, held it at 3200 K for 4.5 ps, cooled it to 1400 K in 9 ps and then to 100 K, and relaxed it. r²SCAN in VASP at 420 eV (PAW, Γ point, dipole correction) then relaxed it for up to 12 steps, towards 0.12 eV/Å. Atoms tagged 0 stayed where the potentials put them, and those tagged 2 moved as one body. A threshold shift is the vacuum step of a blank, which is the same stack with a layer of HfO₂, less this stack's. The learned potential is poor for open 4f shells, so it melted Y in place of Eu, and only the DFT relaxation tells the two apart. There Eu is trivalent, with its 4f electrons held in the core, so their levels are left out of the gap. Our DFT code has no PAW file of Eu, Gd or Yb with 4f in the core, so VASP calculated these cells. The undoped ones are our DFT code's.", "check_against_measurements": "This method missed its check: for six elements, differences between mean shifts were 0.32 V off, where 0.25 was allowed and predicting no change gives 0.44. That supports a large change's direction, and not its size. The other quantities are unchecked. No measured shift was compared for Eu. No measured shift was compared for Ga.", "limits": "There is no silicon channel, gate metal or fixed charge, and the layer was put at the interface by hand. The potentials have no explicit long-range electrostatics. PET-MAD's energies favour large dipoles more than r²SCAN's do, so it probably exaggerates differences between layers. The slab's free faces can set its gap. The melt's height is fixed by an assumed volume for each oxide, which the added thickness mostly repeats.", "note": "This is one small glass. Its step scatters from glass to glass by 0.6 to 1.2 V, depending on the layer, so only the mean of many is a prediction. A state's shares are of its weight inside VASP's PAW spheres, and another division would give other shares.", "zero_of_the_shifts": "The blank only adds HfO₂ to HfO₂, which should shift nothing, yet its vacuum step lies 0.26 ± 0.05 V from that of the stack with no layer, for an unknown cause. So the zero of these shifts is unsure by about that much, and those from the blank were mostly more negative than the measured ones. This layer's mean shift is negative from the blank and positive from the stack with no layer, so the calculation doesn't show which way it moves a threshold.", "threshold_shift_of_all_cells_V": {"mean": -0.096, "standard_error": 0.076, "cells": 128, "mean_from_the_stack_with_no_layer": 0.169}, "r2SCAN": {"vacuum_step_hafnia_less_silica_eV": -0.683, "slab_gap_eV": 3.812, "highest_filled_state_shares": {"O": 0.94, "Si": 0.0, "Hf": 0.06, "Eu": 0.0, "Ga": 0.0}, "lowest_empty_state_shares": {"O": 0.37, "Si": 0.01, "Hf": 0.26, "Eu": 0.03, "Ga": 0.32}, "threshold_shift_V": -0.977, "largest_force_left_eV_per_angstrom": 0.204, "dopants": {"Eu": {"effective_coordination_number": 5.2, "oxygen_bond_angstrom": 2.309, "share_of_its_oxygens_on_Si": 0.27, "share_of_its_oxygens_on_Hf": 0.82}, "Ga": {"effective_coordination_number": 4.0, "oxygen_bond_angstrom": 1.879, "share_of_its_oxygens_on_Si": 0.18, "share_of_its_oxygens_on_Hf": 0.82}}, "Si_O_Si_bridges": 44, "oxygens_on_one_Si": 8, "O_O_bonds": 0}, "structure_from_the_learned_potentials": {"cell_angstrom": [10.5, 10.5, 29.0], "elements": "O O O O O O Si O O O O Si O Si O O O O O O Si Si O O O Si O O Si Si O O Si O O O Si Si O O O Si O Si O Si O O O O O Si Si Si O O Si Si O Si O Si O Si O O O Si O O O Si O Hf Hf O O Hf O Hf Hf O O Hf O O Hf O O O O O Hf Hf Hf O O O O O O Hf O Hf O O O Hf O Hf O Hf Hf Hf O O Hf O O O O O O Hf O O O O O O O O Hf O O O Hf Hf O O Hf Hf O O Eu O Ga O O O O Ga O O O Ga O Eu Ga O O O Ga Ga", "tags": "01110010100100101010101110010100001011001011010001100111001001001101110112221122112222222111111122212222122211122111112121111222112112212122211111111111111111111111", "positions_angstrom": [[5.513, 0.102, 5.716], [9.623, 0.733, 10.053], [0.274, 6.028, 13.06], [6.499, 7.094, 10.337], [1.048, 9.253, 6.479], [4.401, 6.578, 8.604], [4.334, 3.735, 9.825], [0.268, 1.223, 5.674], [5.435, 1.172, 12.771], [9.171, 1.807, 7.661], [7.974, 6.078, 5.546], [5.483, 2.772, 12.361], [6.774, 4.021, 6.525], [9.333, 6.546, 8.288], [7.895, 0.445, 12.13], [2.059, 8.61, 8.793], [8.343, 9.01, 10.37], [5.366, 3.629, 8.606], [9.148, 6.59, 9.896], [2.837, 3.448, 9.166], [5.195, 7.634, 9.532], [8.251, 4.642, 6.325], [4.412, 5.106, 10.776], [8.311, 7.304, 12.314], [10.283, 3.28, 13.466], [6.03, 10.327, 8.73], [4.247, 4.987, 6.562], [6.117, 0.092, 10.333], [10.263, 1.562, 8.813], [2.434, 8.508, 10.386], [8.074, 7.434, 7.733], [4.642, 2.486, 6.307], [9.298, 1.867, 6.04], [9.106, 3.44, 5.603], [1.087, 8.536, 13.763], [2.879, 0.58, 6.215], [6.264, 0.04, 11.958], [1.401, 6.016, 11.894], [4.71, 0.629, 8.189], [7.489, 8.835, 5.62], [1.492, 0.661, 13.627], [4.408, 0.924, 6.599], [1.473, 7.387, 11.05], [1.229, 9.854, 12.75], [7.22, 0.104, 7.676], [4.336, 5.385, 12.383], [5.75, 8.758, 8.492], [9.016, 5.047, 7.714], [2.831, 7.26, 6.658], [2.004, 2.587, 11.578], [2.122, 9.774, 11.379], [1.318, 0.357, 6.595], [1.547, 7.996, 7.385], [1.584, 3.422, 10.272], [2.817, 5.858, 12.718], [1.209, 4.917, 10.754], [7.268, 7.373, 6.3], [4.265, 6.544, 6.982], [6.005, 9.102, 12.635], [5.257, 3.793, 6.994], [1.049, 0.831, 8.132], [5.277, 8.05, 13.678], [5.643, 7.14, 6.34], [7.098, 10.354, 6.064], [4.89, 2.64, 10.862], [4.034, 8.212, 10.528], [0.276, 7.023, 7.668], [9.028, 10.237, 11.14], [5.355, 6.491, 13.035], [0.279, 2.93, 9.469], [8.124, 0.929, 5.402], [8.037, 7.443, 10.742], [2.526, 1.811, 19.536], [0.444, 1.851, 23.167], [0.445, 7.106, 23.165], [5.697, 3.004, 23.588], [3.784, 1.591, 16.217], [3.752, 5.465, 19.303], [9.198, 8.256, 23.59], [9.195, 9.691, 22.061], [7.318, 0.423, 19.38], [0.108, 4.409, 17.093], [2.19, 8.254, 23.591], [7.444, 7.108, 23.17], [7.444, 0.602, 21.58], [3.944, 0.602, 21.578], [2.195, 4.44, 22.068], [5.695, 8.256, 23.598], [9.195, 5.814, 23.539], [5.756, 9.863, 19.978], [3.429, 4.403, 17.677], [0.299, 7.864, 18.223], [4.801, 7.886, 16.968], [5.593, 2.138, 16.768], [8.151, 0.008, 16.106], [9.238, 4.656, 19.886], [7.448, 3.328, 21.774], [3.945, 5.853, 21.583], [0.448, 5.845, 21.586], [3.405, 7.292, 18.518], [0.446, 3.319, 21.776], [3.944, 7.104, 23.17], [5.692, 0.564, 23.535], [2.194, 9.689, 22.06], [5.433, 3.907, 15.876], [0.444, 8.569, 21.767], [2.197, 5.812, 23.54], [5.696, 4.445, 22.064], [1.702, 6.029, 15.398], [0.849, 0.883, 19.426], [9.436, 1.471, 15.826], [5.694, 9.692, 22.066], [9.198, 4.442, 22.067], [7.459, 5.603, 19.375], [9.278, 10.153, 19.851], [1.364, 0.029, 17.641], [0.087, 4.837, 14.915], [8.184, 7.339, 19.421], [2.193, 3.001, 23.596], [6.005, 8.089, 15.169], [3.945, 3.327, 21.779], [1.986, 4.693, 19.878], [6.683, 1.133, 15.387], [4.023, 0.478, 19.477], [5.475, 1.706, 18.814], [9.194, 0.561, 23.534], [3.946, 8.576, 21.781], [0.444, 0.595, 21.582], [5.598, 4.836, 19.906], [4.312, 9.868, 17.732], [7.444, 5.854, 21.586], [10.313, 2.466, 18.777], [9.067, 3.04, 17.15], [9.195, 3.004, 23.593], [5.693, 5.814, 23.538], [2.672, 8.695, 16.328], [7.445, 1.858, 23.163], [3.388, 4.583, 15.769], [7.444, 8.576, 21.779], [2.193, 0.559, 23.532], [3.944, 1.854, 23.164], [9.572, 7.769, 13.751], [7.847, 9.545, 17.85], [7.674, 1.63, 17.775], [7.022, 5.575, 15.89], [6.972, 3.282, 12.596], [2.461, 7.6, 14.806], [9.15, 6.406, 15.105], [7.679, 4.466, 17.668], [6.114, 6.635, 17.724], [1.945, 3.56, 14.744], [1.453, 2.473, 13.312], [8.806, 9.279, 14.76], [10.146, 9.73, 12.204], [4.157, 6.43, 15.725], [2.882, 0.069, 16.576], [2.252, 9.684, 19.873], [8.415, 2.322, 13.814], [1.935, 8.56, 18.286], [3.73, 8.456, 13.784], [4.52, 3.915, 13.126], [8.566, 3.921, 15.323], [9.26, 8.557, 18.769], [0.378, 4.319, 19.042]]}, "structure_after_r2SCAN": {"cell_angstrom": [10.5, 10.5, 29.0], "elements": "O O O O O O Si O O O O Si O Si O O O O O O Si Si O O O Si O O Si Si O O Si O O O Si Si O O O Si O Si O Si O O O O O Si Si Si O O Si Si O Si O Si O Si O O O Si O O O Si O Hf Hf O O Hf O Hf Hf O O Hf O O Hf O O O O O Hf Hf Hf O O O O O O Hf O Hf O O O Hf O Hf O Hf Hf Hf O O Hf O O O O O O Hf O O O O O O O O Hf O O O Hf Hf O O Hf Hf O O Eu O Ga O O O O Ga O O O Ga O Eu Ga O O O Ga Ga", "tags": "01110010100100101010101110010100001011001011010001100111001001001101110112221122112222222111111122212222122211122111112121111222112112212122211111111111111111111111", "positions_angstrom": [[5.513, 0.102, 5.716], [9.631, 0.69, 10.019], [0.311, 5.935, 12.976], [6.518, 7.041, 10.292], [1.048, 9.253, 6.479], [4.401, 6.578, 8.604], [4.325, 3.715, 9.808], [0.268, 1.223, 5.674], [5.488, 1.182, 12.74], [9.171, 1.807, 7.661], [7.974, 6.078, 5.546], [5.472, 2.781, 12.327], [6.774, 4.021, 6.525], [9.333, 6.546, 8.288], [7.929, 0.401, 12.061], [2.059, 8.61, 8.793], [8.358, 8.946, 10.347], [5.366, 3.629, 8.606], [9.166, 6.543, 9.89], [2.837, 3.448, 9.166], [5.217, 7.619, 9.522], [8.251, 4.642, 6.325], [4.42, 5.092, 10.728], [8.314, 7.208, 12.296], [10.366, 3.198, 13.278], [6.03, 10.327, 8.73], [4.247, 4.987, 6.562], [6.131, 0.119, 10.31], [10.263, 1.562, 8.813], [2.463, 8.468, 10.363], [8.074, 7.434, 7.733], [4.642, 2.486, 6.307], [9.298, 1.867, 6.04], [9.106, 3.44, 5.603], [1.147, 8.369, 13.638], [2.879, 0.58, 6.215], [6.294, 0.038, 11.921], [1.445, 5.975, 11.841], [4.71, 0.629, 8.189], [7.489, 8.835, 5.62], [1.565, 0.501, 13.648], [4.408, 0.924, 6.599], [1.492, 7.316, 10.956], [1.264, 9.738, 12.717], [7.22, 0.104, 7.676], [4.378, 5.399, 12.317], [5.75, 8.758, 8.492], [9.016, 5.047, 7.714], [2.831, 7.26, 6.658], [2.01, 2.376, 11.475], [2.152, 9.718, 11.35], [1.318, 0.357, 6.595], [1.547, 7.996, 7.385], [1.599, 3.328, 10.257], [2.876, 5.925, 12.674], [1.301, 4.811, 10.785], [7.268, 7.373, 6.3], [4.265, 6.544, 6.982], [6.072, 9.083, 12.55], [5.257, 3.793, 6.994], [1.049, 0.831, 8.132], [5.357, 8.01, 13.569], [5.643, 7.14, 6.34], [7.098, 10.354, 6.064], [4.843, 2.614, 10.85], [4.061, 8.178, 10.525], [0.276, 7.023, 7.668], [9.065, 10.17, 11.098], [5.45, 6.468, 12.899], [0.259, 2.931, 9.462], [8.124, 0.929, 5.402], [8.045, 7.382, 10.734], [2.58, 1.505, 19.228], [0.516, 1.526, 22.801], [0.516, 6.781, 22.8], [5.769, 2.679, 23.223], [3.868, 1.36, 15.915], [3.879, 5.197, 18.987], [9.27, 7.931, 23.224], [9.267, 9.366, 21.696], [7.358, 0.126, 19.075], [0.17, 4.22, 16.876], [2.261, 7.929, 23.226], [7.516, 6.782, 22.804], [7.516, 0.277, 21.215], [4.015, 0.277, 21.213], [2.266, 4.115, 21.703], [5.767, 7.93, 23.232], [9.267, 5.488, 23.173], [5.797, 9.557, 19.638], [3.619, 4.108, 17.377], [0.336, 7.629, 17.748], [4.855, 7.685, 16.774], [5.624, 1.942, 16.52], [8.212, -0.112, 15.911], [9.274, 4.32, 19.533], [7.52, 3.003, 21.408], [4.016, 5.528, 21.218], [0.519, 5.52, 21.22], [3.455, 7.017, 18.232], [0.518, 2.994, 21.41], [4.016, 6.779, 22.804], [5.763, 0.239, 23.17], [2.265, 9.364, 21.694], [5.514, 3.662, 15.553], [0.516, 8.244, 21.401], [2.269, 5.487, 23.174], [5.768, 4.12, 21.698], [1.817, 5.819, 15.248], [0.901, 0.595, 19.075], [9.485, 1.356, 15.596], [5.766, 9.367, 21.7], [9.27, 4.117, 21.702], [7.502, 5.323, 19.066], [9.356, 9.86, 19.503], [1.388, -0.186, 17.289], [0.161, 4.686, 14.803], [8.319, 7.012, 19.052], [2.264, 2.676, 23.231], [6.09, 8.002, 15.041], [4.017, 3.002, 21.414], [2.122, 4.408, 19.549], [6.739, 0.958, 15.176], [4.078, 0.205, 19.147], [5.554, 1.41, 18.527], [9.265, 0.236, 23.168], [4.017, 8.25, 21.415], [0.516, 0.27, 21.216], [5.676, 4.495, 19.591], [4.387, 9.652, 17.4], [7.515, 5.529, 21.22], [10.422, 2.208, 18.474], [9.111, 2.858, 16.959], [9.267, 2.678, 23.228], [5.764, 5.488, 23.172], [2.754, 8.445, 16.098], [7.517, 1.533, 22.797], [3.511, 4.382, 15.488], [7.515, 8.251, 21.413], [2.265, 0.234, 23.166], [4.015, 1.529, 22.799], [9.64, 7.62, 13.689], [7.849, 9.291, 17.546], [7.793, 1.394, 17.56], [7.022, 5.417, 15.6], [6.934, 3.365, 12.512], [2.576, 7.361, 14.573], [9.24, 6.281, 15.025], [7.629, 4.181, 17.392], [6.103, 6.381, 17.554], [1.994, 3.381, 14.617], [1.49, 2.295, 13.224], [8.901, 9.162, 14.603], [10.193, 9.686, 12.148], [4.304, 6.226, 15.442], [2.912, -0.148, 16.229], [2.32, 9.386, 19.511], [8.465, 2.25, 13.607], [1.984, 8.277, 17.942], [3.809, 8.406, 13.654], [4.472, 3.926, 13.082], [8.669, 3.81, 15.147], [9.32, 8.287, 18.399], [0.484, 4.063, 18.787]]}, "run_times": ["melt and quench of 2 cells with the learned potential PET-MAD, 64 runs (164 atoms): 3,142 to 5,667 s each on 4 vCPUs (AMD EPYC).", "r²SCAN relaxation in VASP, 128 runs (164 atoms): 1,102 to 7,473 s each on 16 vCPUs (AMD EPYC, Intel Xeon).", "HSE06 single point in VASP, 4 runs (164 atoms): 1,458 to 1,995 s each on 16 vCPUs (AMD EPYC, Intel Xeon)."]}